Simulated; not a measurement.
{"formula": "NbCoCuGa", "space_group": "F-43m", "property": "magnetic ground state among collinear orders", "method": {"name": "r²SCAN", "program": "dft", "known_error": "On insulators without a U in our tests, it told rightly whether a magnet has a net moment or is an antiferromagnet in 124 of 135, missed measured ordered moments by 0.4 μB on average, and gave an order to 9 of 22 that really have none. Its competing phases and elements may have used any of our builds. Put on one zero, their energies agreed within 0.13 meV per atom in nine of ten, but about one magnetic run in fifty ended in another state."}, "notes": ["The moments are spins alone, and a site's is that within a sphere whose radius is about 0.4 of its atom's shortest bond.", "r²SCAN puts the magnetic metals Cr, Fe and Co too low in energy beside many of their compounds, so one that has been made can seem unstable, most of all where that element is among its competing phases."], "caution": "Some of these results are doubtful; see the notes after them.", "structure": {"cell": {"a": 5.97}, "sites": [["Nb", "4a", 0, 0, 0], ["Co", "4c", 0.25, 0.25, 0.25], ["Cu", "4d", 0.75, 0.75, 0.75], ["Ga", "4b", 0.5, 0.5, 0.5]], "relaxed_in": "r²SCAN", "starting_structure": "a calculated one from the Open Quantum Materials Database"}, "values": {"magnetic_order": "antiferromagnetic", "kind_of_order_is_decided_in_this_method": true, "net_moment_μB_per_formula_unit": 0.0, "site_moments_μB": {"Co": [0.88, -0.88]}, "list_of_orders": [{"order": "the ground state's order (spins opposed in half of the Co–Co pairs at 4.21 Å)", "energy_meV_per_magnetic_atom": -27}, {"order": "no moments", "energy_meV_per_magnetic_atom": 0}, {"order": "parallel spins (0.6 μB on Co)", "energy_meV_per_magnetic_atom": 19.1}]}, "ground_state": {"method": "r²SCAN", "program": "dft", "energy_above_hull_meV_per_atom": 135}, "notes_on_the_results": {"notes": ["By their coarse meshes of k-points, the list's energies can be several meV off.", "Spins are opposed in half of the Co–Co pairs at 4.22 Å and in all at 5.97 Å. The spins form alternating (111) layers, 3.4 Å apart.", "This is the lowest state found from six collinear starts. The list's distances and energies, per Co, are from rougher runs with fewer k-points, on the structure relaxed from parallel spins. With the two compared states relaxed and with the full k-points, this state lies 30 meV per Co below the state without moments.", "In its magnetic order, a distortion shifts atoms by up to 0.01 Å, which is averaged out in the structure that is given.", "Calculated moments can open a gap as narrow as this crystal's in one that is really a metal, as r²SCAN's do in TaSe₂, though a real gap may also be wider."]}}